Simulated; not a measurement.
{"formula": "TiCo", "space_group": "Pm-3m", "property": "Raman spectrum", "method": {"name": "harmonic modes at Γ, from force constants by displacements in r²SCAN", "program": "The DFT code, with our own scripts for the modes and their symmetries", "known_error": "In our tests on 8 metals, half of 23 measured Raman lines were met within 2.1%, but three were 13 to 15% off."}, "notes": ["Scattering by magnons is left out.", "The k-points can move a metal's low modes far: in our tests a denser mesh raised one by half in one metal, and made a large imaginary one real in another.", "The remaining notes are on the crystal's structure and ground state.", "r²SCAN can give a metal moments that are too large, or that the real one lacks, and can choose the wrong order."], "values": {"lines_allowed_by_symmetry": 0, "strongest_line_cm-1": null, "strongest_line_percent_of_area": null, "strongest_line_efficiency_1e-9_per_cm_per_sr": 0, "total_efficiency_1e-9_per_cm_per_sr": 0, "lines": [], "optical_modes_by_where_symmetry_allows_them": {"infrared": "T1u"}}, "structure": {"cell": {"a": 2.988}, "sites": [["Ti", "1a", 0, 0, 0], ["Co", "1b", 0.5, 0.5, 0.5]], "relaxed_in": "r²SCAN", "starting_structure": "a calculated one from the Materials Project"}, "ground_state": {"method": "r²SCAN", "program": "dft", "energy_above_hull_meV_per_atom": 0, "magnetic_order": "ferromagnetic"}, "notes_on_the_results": {"notes": ["There is no first-order Raman line. Weaker scattering by pairs of phonons isn't calculated.", "A separate calculation of its harmonic spectrum, by frozen waves, found no imaginary mode at its own wavevectors."]}, "run_times": {"this_property": ["r²SCAN finite-difference Γ-point phonons with their ground state (2 atoms, 8,788 k-points, spin-polarised): 20 s on 16 vCPUs (AMD EPYC)."]}}